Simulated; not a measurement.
{"formula": "YZr2Ga4", "space_group": "I4/mmm", "property": "Bader charges", "method": {"name": "r²SCAN, with Bader's analysis of the density", "program": "our DFT code", "known_error": "In our tests on over 100 crystals, our DFT code's and VASP's mean charges of an element differed by 0.01 e in the median, and by about 0.3 e at most, in perchlorates, where our DFT code's match a calculation with all the electrons."}, "notes": ["A Bader charge is not an oxidation state: in a salt it's usually smaller, and in an alloy it also counts how the atoms share the space.", "Our own script averages the atoms' charges, and gives any maximum of the density on a bond between two like atoms of a non-metal or metalloid to those atoms.", "Electrons between the atoms, as in an electride, count as an atom's unless the density has a maximum there."], "values": {"mean_charges_e": {"Y": 1.59, "Zr": 1.09, "Ga": -0.94}, "mean_basin_volumes_Å3": {"Y": 16.9, "Zr": 16.7, "Ga": 22.2}}, "structure": {"cell": {"a": 6.846, "c": 5.941}, "sites": [["Y", "2a", 0, 0, 0], ["Zr", "4d", 0, 0.5, 0.25], ["Ga", "8h", 0.308, 0.308, 0]], "relaxed_in": "r²SCAN", "starting_structure": "a calculated one from the Alexandria database"}, "ground_state": {"method": "r²SCAN", "program": "our DFT code", "energy_above_hull_meV_per_atom": 123, "magnetic_order": "none"}, "run_times": {"this_property": ["Our DFT code, r²SCAN single point with Bader charges (7 atoms, 9×9×9 k-mesh): 22 s on 4 vCPUs (Intel Xeon)."]}}